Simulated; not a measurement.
{"formula": "V2PdC", "space_group": "P6_3/mmc", "property": "orbital make-up of the electronic states", "method": {"name": "r²SCAN, with Löwdin's projections of the states", "program": "our DFT code", "known_error": "In our tests on 61 crystals, our DFT code and VASP agreed within 0.05 eV on a centre and 1 point on a share nine times in ten, but another choice of orbitals often changes a share by 10 to 60% of itself, and typically moves a centre by 0.1 eV, or by 0.3 for an early metal's d and 0.7 for a metal's p."}, "notes": ["Our DFT code projects the states on free atoms' orbitals, made orthogonal by Löwdin's method, and our own script averages over energy, so counts and shares are approximate.", "A shell's centre is the mean energy of the middle 80% of its filled states, over all its element's atoms, and its marks are the means around their 10% and 90% points. Its count includes its share of the bonds, so a formally empty shell has one too.", "Energies are from the Fermi level, and states are counted down to −12 eV, or −17 for V 3d and C 2p. A shell may have gaps between its marks, so its centre is a mean and needn't be a level. Weight in a distant band can pull a mark far out, and the centre too.", "Densities of states are of both spins, and are converged to about 5%, except beside narrow peaks and in dips. Those at the Fermi level are averaged over about 0.1 eV, so beside a steep edge they take in its tail.", "The rest of the states lies in shells that aren't named, such as most elements' outer s, or in no orbital, as between the atoms. Most metals' empty p shells aren't projected on, so their neighbours' counts and shares take in part of that weight."], "values": {"filled_shells": {"V 3d": {"electrons_per_atom": 3.8, "centre_eV": -2.62, "lower_mark_eV": -6.4, "upper_mark_eV": -0.3}, "Pd 4d": {"electrons_per_atom": 9.2, "centre_eV": -3.42, "lower_mark_eV": -4.8, "upper_mark_eV": -1.7}, "C 2p": {"electrons_per_atom": 3.3, "centre_eV": -4.72, "lower_mark_eV": -6.3, "upper_mark_eV": -3.2}}, "states_at_the_fermi_level_per_eV_per_atom": 0.75, "mean_states_per_eV_per_atom_in_ranges_from_the_fermi_level": {"−1.5 to 0 eV": 0.73, "−0.3 to 0 eV": 0.82, "0 to 0.3 eV": 0.73, "0 to 1.5 eV": 0.87}, "shares_at_the_fermi_level_percent": {"V 3d": 73, "Pd 4d": 15, "C 2p": 2, "the rest": 9}, "states_at_the_fermi_level_per_eV_per_atom_of_its_element": {"V 3d": 1.09, "Pd 4d": 0.46, "C 2p": 0.058}}, "structure": {"cell": {"a": 2.884, "c": 13.016}, "sites": [["V", "4f", "1/3", "2/3", 0.585], ["Pd", "2c", "1/3", "2/3", 0.25], ["C", "2a", 0, 0, 0]], "relaxed_in": "r²SCAN", "starting_structure": "a calculated one, made by putting other elements into a structure from the Materials Project or the Crystallography Open Database and relaxing it with the learned potential PET-OMat"}, "ground_state": {"method": "r²SCAN", "program": "our DFT code", "energy_above_hull_meV_per_atom": 23, "magnetic_order": "none"}, "notes_on_the_results": {"notes": ["Within 1.5 eV of the Fermi level the density of states, per eV and atom and averaged over about 0.1 eV, is highest (1.38) at +1.30 eV. Within 1.5 eV of the Fermi level it is lowest (0.45) at −0.95 eV."]}, "run_times": {"this_property": ["Our DFT code, r²SCAN single point with density of states (8 atoms, 588 k-points, 3,380-point k-mesh for the density of states): 21 s on 4 vCPUs (AMD EPYC)."]}}